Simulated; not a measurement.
{"formula": "Ca4In3Sn", "space_group": "P4/mmm", "property": "Mössbauer parameters", "of": {"nucleus": "119Sn"}, "method": {"name": "r²SCAN", "program": "dft", "known_error": "In our tests its isomer shifts missed 27 measured ones by 0.12 mm/s on average, and its splittings were typically a quarter off, and too large for tin(II)."}, "notes": ["The parameters are for atoms at rest. Velocities are for the γ ray of 23.87 keV. The splitting has the sign of eQVzz, for the excited level's tabulated quadrupole moment Q of −132 mb (Stone, IAEA, INDC(NDS)-0833, 2021).", "The isomer shift is against CaSnO₃ or SnO₂, from the density at the nucleus by a straight line that is fitted to the measured shifts of 27 sites. How well it ranks similar crystals hasn't been tested.", "Spin–orbit coupling is left out, which can move the gradients at and beside In and Sn. In our tests it moved some heavy elements' by next to nothing, and Bi's in Bi₂Se₃ by over half."], "values": {"sites": {"Sn": {"isomer_shift_mm_per_s": 2.25, "quadrupole_splitting_mm_per_s": 0.25, "Vzz_1e21_V_per_m2": -3.06, "asymmetry": 0, "Vzz_axis": "along c"}}}, "structure": {"cell": {"a": 3.851, "c": 15.265}, "sites": [["Ca", "2g", 0, 0, 0.125], ["Ca", "2g", 0, 0, 0.3763], ["In", "1c", 0.5, 0.5, 0], ["In", "2h", 0.5, 0.5, 0.2478], ["Sn", "1d", 0.5, 0.5, 0.5]], "relaxed_in": "r²SCAN", "starting_structure": "a calculated one from the Alexandria database"}, "ground_state": {"method": "r²SCAN", "program": "dft", "energy_above_hull_meV_per_atom": 58, "magnetic_order": "none"}, "notes_on_the_results": {"notes": ["At Sn, a coarser mesh of k-points changes the quadrupole splitting by 0.02 mm/s.", "By Löwdin's projections, Sn's valence shell holds 1.51 s and 3.03 p electrons, of which the p orbital along the axis of Vzz holds 1.03 electrons, and the two across it 1.00 each on average. These counts move charge from anions to cations, so they compare only between sites with like neighbours, and to about 0.03 electron. In our tests an imbalance of under 0.2 electron followed the gradient poorly. In a few test crystals an s electron was worth about +3.6 mm/s of shift, and a p electron −0.4."]}, "run_times": {"this_property": ["r²SCAN single point with electric field gradients (8 atoms, 1,800 k-points): 10 s on 16 vCPUs (AMD EPYC).", "r²SCAN single point with electric field gradients (8 atoms, 864 k-points): 22 s on 4 vCPUs (AMD EPYC).", "r²SCAN single point (8 atoms, 392 k-points): 21 s on 4 vCPUs (AMD EPYC).", "Together these used 5.5 vCPU-minutes."]}}